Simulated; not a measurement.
{"formula": "Li2O2", "space_group": "C2/m", "property": "point defect", "of": {"defect": "O vacancy"}, "method": {"name": "r²SCAN supercell at one k-point, searched from several starting structures in PBEsol, corrected for its size, and set against HSE06's band edges", "program": "VASP 6.6.1, with our DFT code for the band edges and the permittivity, and pydefect 0.10.1 for the correction", "known_error": "Seven anion vacancies' levels were 0.6 eV from measured ones on average; formation energies were 0.5 eV off for Schottky and Frenkel pairs, nearly all in halides, and a like calculation of neutral oxygen vacancies was 0.8 eV off."}, "notes": ["Charges from +2 to −4 were calculated, in a supercell of 96 atoms whose images lie 10.4 Å apart. There, at one mean-value k-point, away from Γ, VASP relaxed twelve defect structures with PBEsol, and then, with r²SCAN, the best at each charge that the defect held. A relaxation stops, often at its first step in the second functional, once it is predicted to gain under 4 meV more in the first or 8 meV in the second, and that gain is counted. One that runs out of steps may have up to 50 meV left. The size correction (after Kumagai and Oba) uses a static permittivity of 4.3 to 10.1 by axis.", "The remaining notes are on the crystal's structure and ground state.", "The gap in r²SCAN is typically 20 to 30% too narrow, by our tests."], "caution": "Some of these results are doubtful; see the notes after them.", "values": {"host_band_gap_eV": 4.9, "stable_charges": null, "transition_levels": [{"charges": "0/-1", "above_valence_band_eV": 2.62, "below_conduction_band_eV": 2.28}, {"charges": "-1/-2", "above_valence_band_eV": null, "below_conduction_band_eV": null}], "formation_energy_with_fermi_level_at_valence_band_top_eV": {"0": 0.71, "-1": 3.34, "-2": null}, "formation_energy_with_fermi_level_in_mid_gap_eV": 0.71, "growth_for_these_energies": {"chemical_potentials_from_elements_at_0_K_eV": {"O": -0.07}, "in_equilibrium_with": ["solid Li₂O from the Materials Project"]}, "unpaired_electrons": {"0": 0, "-1": 1, "-2": 0}}, "structure": {"cell": {"a": 5.631, "b": 3.473, "c": 3.885, "beta": 112.48}, "sites": [["Li", "4i", 0.2167, 0, 0.2509], ["O", "4i", 0.1133, 0, 0.6837]], "relaxed_in": "r²SCAN", "starting_structure": "a calculated one from the Alexandria database"}, "ground_state": {"method": "r²SCAN", "program": "our DFT code", "energy_above_hull_meV_per_atom": 22, "magnetic_order": "none"}, "notes_on_the_results": {"notes": ["Aligned by the mean electrostatic potential, HSE06's valence-band top lies 0.94 eV below r²SCAN's, and its conduction-band bottom 0.71 eV above r²SCAN's, whose gap is 3.25 eV with the supercell's settings. Unless it is said below, a deep level stays put while those edges move, so its depth changes by that edge's shift.", "At a charge of 0, its nearest O (at first 1.51 Å away) moves about 0.65 Å inwards. At a charge of −1, with one unpaired electron and 90% of the atoms' spin on two O, its nearest O (at first 1.51 Å away) moves about 0.45 Å inwards. At a charge of −3, with one unpaired electron and 90% of the atoms' spin on four O, its nearest O (at first 1.51 Å away) moves about 0.25 Å inwards. At a charge of −4, its nearest O (at first 1.51 Å away) moves about 0.2 Å inwards.", "By these energies the crystal can't form from O₂ at 1000 K and 1 bar (−1.10 eV for O), so the growth that needs the least of that gas is taken, whether or not it is the best.", "At a charge of −1 the defect can capture a hole from the valence-band top, which frees 2.62 eV. Its luminescence isn't settled, since with the atoms held the charge of 0 didn't stay on the defect, so these numbers are only for information. The atoms then move, by 2.7 amu^½ Å in mass-weighted distance, and give 1.96 eV to phonons, so the emission peaks at 0.66 eV. Of that relaxation, 0.33 eV is the correction for the cell's size, mostly for the ions' polarisation beyond it. The motion and its forces are only those within the cell. By the forces that set off that motion, the phonons' mean energy is 29 meV, and so the Huang–Rhys factor is 68. That makes the band 0.56 eV wide at half its height in the cold, and 0.79 eV at 300 K. The two states' parabolas cross 0.06 eV up, which is the classical barrier to capture without light. Any error in HSE06's gap passes into these energies.", "At a charge of −3, but for the move of the conduction-band bottom to HSE06's, electrons are bound hardly more deeply than in the perfect crystal, if at all, and may lie on the host. So that charge isn't counted. The closed shell at a charge of −2 came out unstable beside a stable open one, from whose structure it wasn't started. So a lower form or spin of it may have been missed, and its energy and levels aren't settled. A separate search, for the crystal's doping limits, found this defect lower, with a formation energy at the valence-band top of 6.40 eV at a charge of −2. So which charges are stable isn't settled, nor is any level or energy that this undercuts. Whether a charge more negative than −2 is stable isn't known, since that turns on an energy that this method can't give.", "These numbers aren't settled, and are only for information. The charges that came out stable are 0, −1, −3 and −4. With the Fermi level at the valence-band top, the formation energy came out at 7.44 eV at a charge of −2, 10.38 eV at −3 and 14.42 eV at −4. Counted from the valence-band top, the runs put the level (−1/−3) at 3.52 eV and the level (−3/−4) at 4.04 eV.", "With the Fermi level less than 1.56 eV below the conduction-band bottom its energy is below zero, so it would form until it had pushed the Fermi level back.", "By this method, the last electron at a charge of −1 is bound hardly more deeply, if at all, than one that traps itself in the perfect crystal, which gains 2.15 eV with its self-interaction avoided. So it may belong or pass to the host, and that charge may not be stable. Its structure at a charge of −2 isn't described here, and may differ by bonds that are broken or made. HSE06 often makes so wide a gap too narrow, by a few tenths of an eV or, in the widest, by over 2 eV, so levels may lie further from one edge or both than is given, and one just inside the true gap may be missed. The edges' error also passes into the formation energies of charged states, and of those with a shallow or localised carrier.", "The remaining notes are on the crystal's structure and ground state.", "The crystal lies 22 meV per atom above another structure of this formula, one from the Materials Project in space group P6_3/mmc."]}, "run_times": {"this_property": ["Our DFT code, r²SCAN single point (4 atoms, 245 k-points): 5 s on 4 vCPUs (AMD EPYC).", "Our DFT code, HSE06 single point with band energies (4 atoms, 144 k-points, bands at 2 k-points): 8 s on 16 vCPUs (AMD EPYC).", "Our DFT code, r²SCAN single point with band energies (4 atoms, 567 k-points, bands at 4 k-points): 6 s on 4 vCPUs (AMD EPYC).", "Our DFT code, r²SCAN DFPT Γ-point phonons, permittivity and Born charges with their ground state (4 atoms, 245 k-points, further k-points of its own for the field's response): 15 s on 4 vCPUs (AMD EPYC).", "pydefect, finite-size charge corrections, 16 runs: 2 to 3 s each on 4 vCPUs (AMD EPYC), summing to 43 s.", "Its runs, timed or not, include those on the perfect crystal, and any on an element, but not those behind its hull of competing phases."]}}